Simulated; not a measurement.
{"formula": "GaS", "space_group": "P-6m2", "property": "Seebeck coefficient against doping and temperature", "of": {"carriers": "electrons"}, "method": {"name": "Boltzmann equation at a constant relaxation time, on HSE06's bands with spin–orbit coupling, as our own script fitted them to its levels and r²SCAN's", "program": "The DFT code and BoltzTraP2 26.3.1", "known_error": "In our only tests with gaps over 1 eV in r²SCAN, on three oxides and TiCoSb, whose gaps reach 2.2 eV, it fell short of all 14 measured coefficients, typically by a third. Our checks add no k-points between the lines that a note describes, so a value can occasionally be off by several times what they show, above all where many bands cross near an edge, as in a supercell."}, "notes": ["Each mass is that of one parabolic band with as many electrons and the same conductivity or Seebeck coefficient.", "The values without an axis are for grains of all orientations side by side.", "While one sign of carrier conducts, the coefficient depends on how the relaxation time changes with energy, and not on its length. The second set of values has scattering in proportion to the density of states, which in doped crystals missed measurements by more, nearly always falling short, and sometimes had the wrong sign.", "The highest power factor is sought among the dopings of 10¹⁷ to 10²¹ per cm³ that give the coefficient the carriers' own sign, and leave the Fermi level within 0.5 eV of the gap.", "Doping only moves the Fermi level in the static crystal's bands, which is crude at 10²¹ per cm³. Phonon drag and polarons are left out, and whether the crystal can be so doped or so heated isn't calculated.", "The remaining notes are on the crystal's structure and ground state.", "The gap in r²SCAN+rVV10 is typically 20 to 30% too narrow, by our tests."], "values": {"net_doping_per_cm3": [1e+18, 1e+19, 1e+20, 1e+21], "seebeck_coefficient_microvolt_per_K": {"300 K": [-604, -406, -208, -49], "600 K": [-670, -471, -274, -96], "900 K": [-713, -515, -317, -133]}, "seebeck_coefficient_with_scattering_by_density_of_states_microvolt_per_K": {"300 K": [-595, -397, -199, -35], "600 K": [-651, -452, -254, -63], "900 K": [-682, -484, -285, -89]}, "seebeck_coefficient_by_axis_microvolt_per_K": {"a": {"300 K": [-602, -404, -206, -50], "600 K": [-669, -470, -273, -98], "900 K": [-714, -516, -319, -136]}, "c": {"300 K": [-614, -415, -218, -47], "600 K": [-674, -476, -277, -84], "900 K": [-706, -507, -308, -111]}}, "conductivity_over_relaxation_time_1e18_per_ohm_m_s": {"300 K": [0.047, 0.47, 4.7, 45], "600 K": [0.046, 0.46, 4.6, 44], "900 K": [0.044, 0.44, 4.4, 41]}, "conductivity_over_relaxation_time_by_axis_1e18_per_ohm_m_s": {"a": {"300 K": [0.06, 0.6, 6.0, 56], "600 K": [0.059, 0.59, 5.8, 56], "900 K": [0.057, 0.57, 5.6, 53]}, "c": {"300 K": [0.019, 0.19, 1.9, 21], "600 K": [0.02, 0.2, 2.0, 20], "900 K": [0.019, 0.19, 1.9, 17]}}, "fermi_level_above_the_conduction_band_bottom_eV": {"300 K": [-0.12, -0.06, 0.0, 0.17], "600 K": [-0.29, -0.17, -0.04, 0.15], "900 K": [-0.48, -0.3, -0.11, 0.13]}, "conductivity_mass_in_electron_masses": {"300 K": [0.6, 0.6, 0.6, 0.63], "600 K": [0.61, 0.61, 0.62, 0.65], "900 K": [0.64, 0.64, 0.64, 0.68]}, "seebeck_mass_in_electron_masses": {"300 K": [2.4, 2.3, 2.2, 1.7], "600 K": [2.0, 2.0, 1.9, 1.7], "900 K": [1.8, 1.8, 1.8, 1.7]}, "highest_power_factor_over_relaxation_time_1e10_W_per_m_K2_s": {"300 K": 21, "600 K": 46, "900 K": 74}, "doping_at_that_power_factor_per_cm3": {"300 K": 2e+20, "600 K": 4e+20, "900 K": 7e+20}, "seebeck_coefficient_at_that_power_factor_microvolt_per_K": {"300 K": -166, "600 K": -160, "900 K": -154}, "gap_of_these_bands_eV": 2.39}, "structure": {"cell": {"a": 3.58, "c": 15.522}, "sites": [["Ga", "2g", 0, 0, 0.0785], ["Ga", "2h", "1/3", "2/3", 0.4215], ["S", "2g", 0, 0, 0.3525], ["S", "2i", "2/3", "1/3", 0.1475]], "relaxed_in": "r²SCAN+rVV10", "starting_structure": "a calculated one from the Alexandria database"}, "ground_state": {"method": "r²SCAN+rVV10", "program": "dft", "energy_above_hull_meV_per_atom": 0, "magnetic_order": "none"}, "notes_on_the_results": {"notes": ["The bands are r²SCAN's, corrected by a fit to HSE06's own levels at 52 k-points. Near the edges the fit misses a point that is left out of it by about 6 meV, on average.", "The bands have a gap of 2.39 eV, against a gap of 1.95 eV in r²SCAN with spin–orbit coupling.", "The sums count the calculated bands' states within 1.2 eV of the band edges, with BoltzTraP2's limit on the Fermi function's argument (fd._FD_XMAX) set to 60. For the second set, our script finds the mean squared velocity at each energy in bins of 0.005 meV, on up to eight randomly shifted k-meshes.", "BoltzTraP2 interpolated the bands from 368 k-points that symmetry leaves distinct, and misses further points near the edges by about 1 meV. The crystal's lattice planes lie up to 15.5 Å apart, so each k-point near a band edge was put on a line of 12 across the zone, at right angles to those planes. As a check, the sums were repeated with lines of half as many, and with a Fourier series that is smoother from one line to the next, each time with other random shifts. That changes the given tables of Seebeck coefficients and conductivities by 4% or less, with a coefficient's size taken as at least 86 μV/K and at most 500."]}, "run_times": {"this_property": ["r²SCAN single point, 2 runs (8 atoms): 7 s (98 k-points) and 10 s (363 k-points) on 4 vCPUs (AMD EPYC).", "r²SCAN single point with band energies, 2 runs (8 atoms, 98 k-points): 8 s (bands at 12 k-points) and 11 s (bands at 53 k-points) on 4 vCPUs (AMD EPYC).", "r²SCAN+SOC single point with band energies, 4 runs (8 atoms, 98 k-points): from 7 s (bands at 21 k-points) to 20 s (bands at 88 k-points) on 16 vCPUs (AMD EPYC), summing to 53 s.", "r²SCAN+SOC single point with band energies, 2 runs (8 atoms, 98 k-points): 14 s (bands at 10 k-points) and 17 s (bands at 4 k-points) on 4 vCPUs (AMD EPYC).", "Gaussian-process model of a hybrid's correction to the bands, 4 runs: 1 s each on 4 vCPUs (Intel Xeon), summing to 4 s.", "HSE06+SOC single point with band energies, 3 runs (8 atoms, 50 k-points, light settings): from 2.0 min (bands at 12 k-points) to 2.7 min (bands at 18 k-points) on 16 vCPUs (AMD EPYC), summing to 6.8 min.", "r²SCAN+SOC single point with band energies, 2 runs (8 atoms, 98 k-points, bands at 102 k-points): 33 to 46 s each on 16 vCPUs (Intel Xeon).", "BoltzTraP2, band interpolation and Boltzmann transport, 3 runs (8 atoms, 12 bands): from 29 s (308 irreducible k-points) to 38 s (368 irreducible k-points) on 4 vCPUs (AMD EPYC), summing to 97 s.", "Together these used 2.6 vCPU-hours."]}}